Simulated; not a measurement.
{"formula": "C24H34Cl4N2O4Ti", "space_group": "P-1", "property": "spin–orbit splittings at the band edges", "method": {"name": "r²SCAN with spin–orbit coupling", "program": "dft", "known_error": "In our tests on 11 semiconductors with no atom heavier than tellurium, r²SCAN's split-off energies were typically 5% under the measured ones (in Carrier and Wei, arXiv:cond-mat/0403409), while its gaps are usually too narrow, and its spin splittings have had only one test against measurement (Sakano et al., arXiv:1205.3005)."}, "notes": ["The bands, and so the gap, were made self-consistent with spin–orbit coupling, with no atom moved.", "The crystal has an inversion, which with time reversal keeps every level twofold, so no band's spins are split.", "Coordinates of k are in the reciprocal axes of the conventional cell.", "The remaining notes are on the crystal's structure and ground state.", "In a crystal of molecules, the gap in r²SCAN+rVV10 was typically 35 to 45% narrower than by G₀W₀ in our tests."], "structure": {"cell": {"a": 8.367, "b": 9.444, "c": 10.092, "alpha": 85.93, "beta": 66.63, "gamma": 66.55}, "sites": [["N", "2i", 0.2226, 0.2072, 0.1771], ["H", "2i", 0.0399, 0.2527, 0.7506], ["H", "2i", 0.0533, 0.0758, 0.39], ["H", "2i", 0.1386, 0.105, 0.5173], ["H", "2i", 0.1227, 0.4632, 0.6209], ["H", "2i", 0.1629, 0.1443, 0.1499], ["H", "2i", 0.2097, 0.7503, 0.3253], ["H", "2i", 0.2169, 0.3976, 0.3727], ["H", "2i", 0.267, 0.7764, 0.4723], ["H", "2i", 0.2698, 0.5966, 0.7074], ["H", "2i", 0.3222, 0.3761, 0.1201], ["H", "2i", 0.3337, 0.586, 0.3978], ["H", "2i", 0.3314, 0.5209, 0.9282], ["H", "2i", 0.3593, 0.2466, 0.443], ["H", "2i", 0.3907, 0.9194, 0.23], ["H", "2i", 0.4614, 0.2808, 0.2616], ["H", "2i", 0.4431, 0.9931, 0.8275], ["H", "2i", 0.4719, 0.9631, 0.3539], ["Ti", "1a", 0, 0, 0], ["C", "2i", 0.0977, 0.1544, 0.4278], ["C", "2i", 0.1056, 0.3105, 0.7875], ["C", "2i", 0.1388, 0.2664, 0.9129], ["C", "2i", 0.1543, 0.4269, 0.7151], ["C", "2i", 0.2242, 0.704, 0.4247], ["C", "2i", 0.2228, 0.3434, 0.9636], ["C", "2i", 0.238, 0.5027, 0.7633], ["C", "2i", 0.2586, 0.3096, 0.0915], ["C", "2i", 0.2714, 0.4608, 0.8866], ["C", "2i", 0.2715, 0.1643, 0.3046], ["C", "2i", 0.3303, 0.2811, 0.3467], ["C", "2i", 0.4329, 0.0023, 0.2624], ["O", "2i", 0.0525, 0.6968, 0.5258], ["O", "2i", 0.0944, 0.1568, 0.9843], ["Cl", "2i", 0.1659, 0.927, 0.7479], ["Cl", "2i", 0.2686, 0.8193, 0.0393]], "relaxed_in": "r²SCAN+rVV10", "starting_structure": "a measured one from the Crystallography Open Database"}, "values": {"r²SCAN_gap_without_the_coupling_eV": 2.07, "r²SCAN_gap_with_the_coupling_eV": 2.07, "valence_top_at": "zone-boundary point k = (0.5, 0.5, 0.5)", "conduction_bottom_at": "zone-boundary point k = (0.5, 0, 0)", "valence_spin_splitting_meV": 0, "valence_spin_splitting_coefficient_α_eV_Å": 0, "conduction_spin_splitting_meV": 0, "conduction_spin_splitting_coefficient_α_eV_Å": 0}, "ground_state": {"method": "r²SCAN+rVV10", "program": "dft", "energy_above_hull_meV_per_atom": 159, "magnetic_order": "none"}, "notes_on_the_results": {"notes": ["Without the coupling, neither edge is a threefold level that lies clear of the other bands, so no split-off energy is given."]}, "run_times": {"this_property": ["r²SCAN single point, 2 runs (69 atoms): 14 s (18 k-points) and 32 s (75 k-points) on 16 vCPUs (Intel Xeon).", "r²SCAN single point with band energies, 3 runs (69 atoms, 18 k-points): from 15 s (bands at 63 k-points) to 41 s (bands at 45 k-points) on 16 vCPUs, summing to 86 s.", "r²SCAN+SOC single point with band energies (69 atoms, 18 k-points, with a search for the band edges over many further k-points): 36 s on 16 vCPUs (Intel Xeon).", "Together these used 45 vCPU-minutes."]}}